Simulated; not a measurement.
{"formula": "Ca3Au4Ga7", "space_group": "C2/m", "property": "electric field gradients and quadrupole couplings", "method": {"name": "r²SCAN", "program": "dft", "known_error": "These runs use's own PAW data, which differ from the ground state's."}, "notes": ["The gradients are for atoms at rest. Vzz is the tensor's principal value of largest size. A coupling is the size of eQVzz/h, for the isotope's tabulated quadrupole moment Q (Stone, IAEA, INDC(NDS)-0833, 2021). A site's number counts its element's sites in the structure's order.", "Spin–orbit coupling is left out, which can move the gradients at and beside Au. In our tests it moved some heavy elements' by next to nothing, and Bi's in Bi₂Se₃ by over half."], "caution": "Some of these results are doubtful; see the notes after them.", "structure": {"cell": {"a": 15.994, "b": 4.41, "c": 9.5, "beta": 125.17}, "sites": [["Ca", "2a", 0, 0, 0], ["Ca", "4i", 0.3031, 0, 0.3028], ["Au", "4i", 0.1296, 0, 0.8551], ["Au", "4i", 0.3435, 0, 0.7119], ["Ga", "2c", 0, 0, 0.5], ["Ga", "4i", 0.1457, 0, 0.4251], ["Ga", "4i", 0.3281, 0, 0.9685], ["Ga", "4i", 0.4968, 0, 0.2961]], "relaxed_in": "r²SCAN", "starting_structure": "a calculated one from the Alexandria database"}, "values": {"sites": {"Ca1": {"Vzz_1e21_V_per_m2": 1.56, "asymmetry": 0.42, "isotope": "43Ca", "quadrupole_coupling_size_MHz": 1.54, "highest_NQR_line_MHz": 0.324}, "Ca2": {"Vzz_1e21_V_per_m2": 1.43, "asymmetry": 0.63, "isotope": "43Ca", "quadrupole_coupling_size_MHz": 1.41, "highest_NQR_line_MHz": 0.29}, "Au1": {"Vzz_1e21_V_per_m2": -11.7, "asymmetry": 0.66, "Vzz_axis": "along b", "isotope": "197Au", "quadrupole_coupling_size_MHz": 155, "highest_NQR_line_MHz": 82.8}, "Au2": {"Vzz_1e21_V_per_m2": 10.8, "asymmetry": 0.55, "Vzz_axis": "at 63° to its shortest bond (to Ga)", "isotope": "197Au", "quadrupole_coupling_size_MHz": 142, "highest_NQR_line_MHz": 74.8}, "Ga1": {"Vzz_1e21_V_per_m2": -4.25, "asymmetry": 0.95, "isotope": "69Ga", "quadrupole_coupling_size_MHz": 17.6, "highest_NQR_line_MHz": 10.0}, "Ga2": {"Vzz_1e21_V_per_m2": 5.62, "asymmetry": 0.33, "isotope": "69Ga", "quadrupole_coupling_size_MHz": 23.2, "highest_NQR_line_MHz": 11.8}, "Ga3": {"Vzz_1e21_V_per_m2": 3.96, "asymmetry": 0.06, "isotope": "69Ga", "quadrupole_coupling_size_MHz": 16.4, "highest_NQR_line_MHz": 8.19}, "Ga4": {"Vzz_1e21_V_per_m2": -3.73, "asymmetry": 0.06, "isotope": "69Ga", "quadrupole_coupling_size_MHz": 15.4, "highest_NQR_line_MHz": 7.71}}}, "ground_state": {"method": "r²SCAN", "program": "dft", "energy_above_hull_meV_per_atom": 23, "magnetic_order": "none"}, "notes_on_the_results": {"notes": ["By Löwdin's projections in the DFT code, Au1's d orbitals hold 9.57 electrons, and dxy + dx²−y² − (dxz + dyz)/2 − dz² is +0.03, with z along the axis of Vzz; Au2's d orbitals hold 9.56 electrons, and dxy + dx²−y² − (dxz + dyz)/2 − dz² is −0.04, with z along the axis of Vzz. These counts move charge from anions to cations, so they compare only between sites with like neighbours, and to about 0.03 electron. A positive imbalance makes Vzz more positive, but uneven p orbitals, which aren't counted, often outweigh it.", "The gradient at Au1 and Au2 is less sure than the known error says. Those of linear gold(I) were 11 to 38% too small, and those of square-planar gold(III) up to 1.9 mm/s off, most of all where the measured one is near zero.", "At Ca1, Ca2, Ga1, Ga2, Ga3 and Ga4, a coarser mesh of k-points may change the gradient by up to a quarter, or by 0.04 × 10²¹ V/m² where it is small.", "Where the asymmetry is near 1, Vzz's sign and axis say little."]}, "run_times": {"this_property": ["r²SCAN single point with electric field gradients (14 atoms, 675 k-points): 27 s on 16 vCPUs (Intel Xeon).", "r²SCAN single point with electric field gradients on a coarser k-mesh as a check (14 atoms, 360 k-points): 3.5 min on 4 vCPUs (Intel Xeon).", "r²SCAN single point (14 atoms, 360 k-points): 26 s on 16 vCPUs (AMD EPYC).", "Together these used 28 vCPU-minutes."]}}